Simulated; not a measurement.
{"formula": "NbV2", "space_group": "Fd-3m", "property": "relaxed structure and formation energy", "method": {"name": "r²SCAN", "program": "dft", "known_error": "On alloys and other crystals with few anions or none in our tests, it missed measured formation enthalpies by 0.05 eV per atom and volumes by 1.5% on average."}, "notes": ["A learned potential took the relaxation's first steps, and DFT finished it. No distortion of lower symmetry was looked for, except any that an order of spins or orbitals brings, so the crystal may be unstable against one.", "The hull is built from a list of measured and predicted phases of these elements, in the same method. Most of those were relaxed by a learned potential and then loosely by DFT, which in a few left the potential's cell as it was.", "In our tests the cohesive energies of 22 transition metals missed by 0.4 eV per atom on average, and a compound carries its elements' errors in proportion.", "The states at the Fermi level are averaged over about 0.1 eV.", "The formation energy is relative to bcc Nb and bcc V."], "values": {"formation_energy_eV_per_atom": -0.049, "energy_above_hull_meV_per_atom": 14, "cohesive_energy_eV_per_atom": 5.31, "band_gap_eV": 0.0, "states_at_fermi_level_per_eV_per_atom": 1.8, "unenhanced_sommerfeld_coefficient_mJ_per_K2_per_mol_of_atoms": 4.25, "density_g_per_cm3": 7.15, "volume_Å3_per_atom": 15.08, "magnetic_order": "none", "dimensions_of_bonding": 3, "is_polar": false, "nearest_neighbours_Å": {"V–V": 2.52, "Nb–V": 2.95}, "neighbours": {"Nb": "12 V at 2.95 Å and 4 Nb at 3.09 Å", "V": "6 V at 2.52 Å and 6 Nb at 2.95 Å [icosahedron]"}, "lowest_mixture_of_other_formulas": [{"formula": "V", "share_of_atoms": 0.667}, {"formula": "Nb", "share_of_atoms": 0.333}], "energy_above_that_mixture_meV_per_atom": -49}, "structure": {"origin_choice": 2, "cell": {"a": 7.127}, "sites": [["Nb", "8a", 0.125, 0.125, 0.125], ["V", "16d", 0.5, 0.5, 0.5]], "relaxed_in": "r²SCAN", "before_relaxation": {"source": "a calculated one, made by putting other elements into a structure from the Materials Project or the Crystallography Open Database and relaxing it with the learned potential PET-OMat", "space_group": "Fd-3m", "origin_choice": 2, "cell": {"a": 7.159}, "sites": [["Nb", "8a", 0.125, 0.125, 0.125], ["V", "16d", 0.5, 0.5, 0.5]]}}, "notes_on_the_results": {"notes": ["The crystal lies 14 meV per atom above another structure of this formula, one built by analogy in space group P6_3/mmc. That structure has a formation energy of −0.063 eV per atom and 15.1 Å³ per atom, and is listed with 12 atoms in its primitive cell. On its own mesh of k-points, that structure's gap is zero in r²SCAN.", "The relaxed crystal is itself among the listed phases, one built by analogy with a form of TaV₂.", "No lower state came from starting with parallel or opposed spins."]}, "run_times": {"relaxation_and_ground_state": ["r²SCAN single point, 12 runs: from 2 s (6 atoms, 7×7×7 k-mesh, light settings) to 74 s (12 atoms, 216 k-points, spin-polarised, light settings) on 4 vCPUs, summing to 5.2 min.", "r²SCAN relaxation, 2 runs (6 atoms, 432 k-points, spin-polarised, 4 steps): 29 to 44 s each on 4 vCPUs.", "r²SCAN single point with band energies (6 atoms, 8×8×8 k-mesh, bands at 96 k-points): 7 s on 4 vCPUs (AMD EPYC).", "Together these used 26 vCPU-minutes."]}}